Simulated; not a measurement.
{"formula": "TlPdTc2O8", "space_group": "P-1", "property": "relaxed structure and formation energy", "method": {"name": "r²SCAN", "program": "our DFT code", "known_error": "On oxides and halides in our tests, it missed measured formation enthalpies by 0.07 eV per atom and volumes by 1% on average. Its competing phases and elements may have used any of our builds. Put on one zero, their energies agreed within 0.13 meV per atom in nine of ten, but about one magnetic run in fifty ended in another state."}, "notes": ["The values with spin–orbit coupling rest on a further run, with no atom moved and the spins started along c. All the others leave it out. In our tests on six compounds, our DFT code and VASP differed by 0.01 eV per atom on average in the coupling's effect on the formation energy.", "The hull is built from a list of measured and predicted phases of these elements, in the same method. Most of those were relaxed by a learned potential and then loosely by DFT, which in a few left the potential's cell as it was.", "In our tests the cohesive energies of 22 transition metals missed by 0.4 eV per atom on average, and a compound carries its elements' errors in proportion.", "Without spin–orbit coupling, which lowers free atoms of Tl, Pb, Bi and Po, the cohesive energy is too high.", "The density takes Tc's mass number as 98.", "A label such as O1 counts that element's sites, in the structure's order.", "Our list of phases has no other structure of this formula, so none was compared.", "Technetium has no stable isotope, so this crystal is radioactive.", "Its gap is called direct or indirect in the zone of the magnetic cell, which is twice as large as the crystal's primitive cell and folds its bands.", "r²SCAN can choose the wrong magnetic order, or give one to a crystal that really has none."], "caution": "Some of these results are doubtful; see the notes after them.", "values": {"formation_energy_eV_per_atom": -1.276, "energy_above_hull_meV_per_atom": 42, "cohesive_energy_eV_per_atom": 4.73, "band_gap_eV": 0.56, "gap_is_direct": false, "least_direct_gap_eV": 0.63, "density_g_per_cm3": 5.22, "volume_Å3_per_atom": 16.81, "magnetic_order": "antiferromagnetic", "kind_of_order_is_decided_in_this_method": true, "net_moment_μB_per_formula_unit": 0.0, "formation_energy_with_spin_orbit_eV_per_atom": -1.258, "band_gap_with_spin_orbit_eV": 0.54, "dimensions_of_bonding": 3, "is_polar": false, "nearest_neighbours_Å": {"Tc–O": 1.71, "Pd–O": 2.05, "Tl–O": 2.86}, "neighbours": {"Tl": "8 O at 2.86 to 3.05 Å [2 more O at 3.66 Å]", "Pd": "4 O (2 at 2.05 and 2 at 2.09 Å) [PdO₄ square]", "Tc": "4 O at 1.71 to 1.76 Å [TcO₄ tetrahedron]", "O1": "1 Tc at 1.76 Å, 1 Pd at 2.09 Å (Tc–O–Pd 124°) and 1 Tl at 2.86 Å", "O2": "1 Tc at 1.71 Å and 1 Tl at 3.05 Å (Tc–O–Tl 97°)", "O3": "1 Tc at 1.74 Å and 1 Pd at 2.05 Å (Tc–O–Pd 140°)", "O4": "1 Tc at 1.72 Å and 2 Tl at 2.87 and 2.99 Å"}, "shortest_distances_of_other_pairs_Å": {"Pd–Tc": 3.4, "Tl–Tc": 3.67}, "lowest_mixture_of_other_formulas": [{"formula": "TlTcO4", "space_group": "P2_1/c", "share_of_atoms": 0.5, "formation_energy_eV_per_atom": -1.466, "structure_is_by_analogy": true}, {"formula": "Tc17O47", "space_group": "P2/m", "share_of_atoms": 0.213, "formation_energy_eV_per_atom": -1.507, "structure_is_by_analogy": true}, {"formula": "PdO", "space_group": "P4_2/mmc", "share_of_atoms": 0.167, "formation_energy_eV_per_atom": -0.586, "structure_is_from": "the Materials Project"}, {"formula": "Tc2O7", "space_group": "Pbca", "share_of_atoms": 0.12, "formation_energy_eV_per_atom": -1.381, "structure_is_from": "the Materials Project"}], "energy_above_that_mixture_meV_per_atom": 42}, "structure": {"cell": {"a": 4.922, "b": 5.016, "c": 8.694, "alpha": 87.54, "beta": 79.23, "gamma": 73.06}, "sites": [["Tl", "1a", 0, 0, 0], ["Pd", "1b", 0, 0, 0.5], ["Tc", "2i", 0.3786, 0.4301, 0.2716], ["O", "2i", 0.1517, 0.7739, 0.2898], ["O", "2i", 0.2714, 0.575, 0.7333], ["O", "2i", 0.2864, 0.2259, 0.4275], ["O", "2i", 0.3682, 0.2856, 0.0978]], "relaxed_in": "r²SCAN", "before_relaxation": {"source": "a calculated one from the Alexandria database", "space_group": "C2/m", "cell": {"a": 8.993, "b": 6.184, "c": 8.087, "beta": 96.47}, "sites": [["Tl", "2a", 0, 0, 0], ["Pd", "2c", 0, 0, 0.5], ["Tc", "4i", 0.3775, 0, 0.7154], ["O", "4i", 0.2338, 0, 0.5476], ["O", "4i", 0.3027, 0, 0.9051], ["O", "8j", 0.0137, 0.2649, 0.2998]]}}, "notes_on_the_results": {"notes": ["DFT reaches this structure both by itself and after a learned potential has taken the relaxation's first steps. No distortion of lower symmetry was looked for, except any that an order of spins or orbitals brings, so the crystal may be unstable against one.", "The crystal's relaxation began in space group C2/m with 12 atoms in the primitive cell, and didn't keep that symmetry.", "Through its 8 O, Tl shares edges with 2 Tl and 2 Tc, and corners with 2 Pd and 4 Tc. Through its 4 O, Pd shares corners with 2 Tl and 4 Tc. Through its 4 O, Tc shares an edge with 1 Tl, and corners with 2 Tl and 2 Pd.", "The formation energy is relative to hcp Tl, fcc Pd (ferromagnetic in r²SCAN, unlike the real metal; the moments lower that metal by about 10 meV per Pd atom), hcp Tc and O₂ molecules.", "Against the structure on which the magnetic orders were first compared, the lowest one's relaxation strains the crystal by up to 6.7% and shifts atoms by up to 0.65 Å.", "Without a U, the gap in r²SCAN of a compound with moments on an open d shell can be several times too narrow."]}, "run_times": {"relaxation_and_ground_state": ["The learned potential PET-MAD, first guess at the structure, which DFT may not use (12 atoms): 16 s on 4 vCPUs (AMD EPYC).", "Our DFT code, r²SCAN single point, 6 runs (12 atoms): from 17 s (100 k-points, light settings) to 29 s (108 k-points, spin-polarised, light settings) on 4 vCPUs (Intel Xeon), summing to 2.2 min.", "Our DFT code, r²SCAN single point, 23 runs (spin-polarised): from 8 s (12 atoms, 128 k-points, light settings) to 34 s (24 atoms, 72 k-points, light settings) on 16 vCPUs (Intel Xeon), summing to 7.5 min.", "Our DFT code, r²SCAN relaxation, 15 runs: from 9 s (12 atoms, 48 k-points, spin-polarised, 2 steps) to 4.0 min (24 atoms, 108 k-points, spin-polarised, 16 steps) on 16 vCPUs (Intel Xeon), summing to 16 min.", "Our DFT code, r²SCAN single point with band energies, 4 runs (24 atoms, spin-polarised): from 21 s (40 k-points, bands at 16 k-points) to 2.6 min (108 k-points, bands at 216 k-points) on 16 vCPUs (Intel Xeon), summing to 4.7 min.", "Our DFT code, r²SCAN+SOC single point with band energies (24 atoms, 40 k-points, bands at 16 k-points): 1.9 min on 16 vCPUs (Intel Xeon).", "Together these used 8.2 vCPU-hours."]}}